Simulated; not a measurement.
{"formula": "CuSb3(PO4)6", "space_group": "R3", "property": "magnetic ground state among collinear orders", "method": {"name": "r²SCAN", "program": "dft", "known_error": "On insulators without a U in our tests, it told rightly whether a magnet has a net moment or is an antiferromagnet in 124 of 135, missed measured ordered moments by 0.4 μB on average, and gave an order to 9 of 22 that really have none. Its competing phases and elements may have used one too. Put on one zero, their energies agreed within 0.13 meV per atom in nine of ten, but about one magnetic run in fifty ended in another state."}, "notes": ["The moments are spins alone, and a site's is that within a sphere whose radius is about 0.4 of its atom's shortest bond.", "A label such as O3 counts that element's sites, in the structure's order.", "The values with spin–orbit coupling rest on a further run, with no atom moved and the spins started along c. All the others leave it out."], "caution": "Some of these results are doubtful; see the notes after them.", "structure": {"cell": {"a": 8.249, "c": 22.212}, "sites": [["Cu", "3a", 0, 0, -0.0001], ["Sb", "3a", 0, 0, 0.2087], ["Sb", "3a", 0, 0, 0.4937], ["Sb", "3a", 0, 0, 0.7016], ["P", "9b", 0.0036, 0.2839, 0.0983], ["P", "9b", 0.0052, 0.7126, 0.6022], ["O", "9b", 0.0324, 0.2022, 0.4404], ["O", "9b", 0.0849, 0.2223, 0.752], ["O", "9b", 0.0887, 0.2221, 0.0501], ["O", "9b", 0.1347, 0.6661, 0.208], ["O", "9b", 0.1439, 0.4616, 0.8266], ["O", "9b", 0.1657, 0.7001, 0.9292], ["O", "9b", 0.1963, 0.7526, 0.3177], ["O", "9b", 0.2011, 0.7589, 0.6155]], "relaxed_in": "r²SCAN", "starting_structure": "a calculated one from the Alexandria database"}, "values": {"magnetic_order": "ferromagnetic", "kind_of_order_is_decided_in_this_method": false, "net_moment_μB_per_formula_unit": 2.0, "magnetisation_T": 0.053, "site_moments_μB": {"Cu": 1.15, "O3": 0.1, "O8": 0.08}, "with_spin_orbit": {"sizes_of_spin_moments_μB": {"Cu": 1.14}, "net_spin_moment_μB_per_formula_unit": 2.0}, "without_it_on_the_same_k_points": {"sizes_of_spin_moments_μB": {"Cu": 1.15}, "net_spin_moment_μB_per_formula_unit": 2.0}, "list_of_orders": [{"order": "parallel spins", "energy_meV_per_magnetic_atom": 0}, {"order": "spins opposed in 2/3 of the Cu–Cu pairs at 8.25 Å and 1/3 at 8.80 Å", "energy_meV_per_magnetic_atom": 0.1}, {"order": "spins opposed in none of the Cu–Cu pairs at 8.25 Å and all at 8.80 Å", "energy_meV_per_magnetic_atom": 0.1}, {"order": "spins opposed in 2/3 of the Cu–Cu pairs at 8.25 Å and 2/3 at 8.80 Å", "energy_meV_per_magnetic_atom": 0.2}]}, "ground_state": {"method": "r²SCAN", "program": "dft", "energy_above_hull_meV_per_atom": 0}, "notes_on_the_results": {"notes": ["By their coarse meshes of k-points, the list's energies can be several meV off.", "Learned potentials relaxed some other structures of this formula and put them higher, and DFT didn't calculate them, so one may still be lower.", "The magnetic order is undecided, since the lowest states are too close to rank with confidence. One of them has opposed spins and no net moment, and the values are for another. The spins lie 8.2 Å or more apart and hardly couple, so they would be paramagnetic at all but the lowest temperatures.", "This is the lowest state found from five collinear starts. The list's distances and energies, per Cu, are from rougher runs with fewer k-points, on the structure relaxed from parallel spins. With the full k-points, and relaxed only where that promised a gain, the best other state lies 0.1 meV per Cu higher. The list leaves out the state without moments, which lies at +1048.", "Without a U, the gap in r²SCAN of a compound with moments on an open d shell can be several times too narrow."]}}